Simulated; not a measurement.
{"formula": "InSnTe", "space_group": "R-3m", "property": "Seebeck coefficient against doping and temperature", "of": {"carriers": "electrons"}, "method": {"name": "Boltzmann equation at a constant relaxation time, on r²SCAN's bands with spin–orbit coupling and without rVV10", "program": "The DFT code and BoltzTraP2 26.3.1", "known_error": "In our tests on six undoped semimetals at 300 K, it had the wrong sign in four, and missed the measured coefficients by 9 to 177 μV/K. In later tests with the DFT code on ScAs and WSi₂, whose bands overlap by over 1 eV, it had the right signs, and missed their small coefficients by up to 7 μV/K. In our tests on 18 doped crystals with gaps under 1 eV in r²SCAN, it missed 76 measured coefficients by 24 μV/K in the median, and nine in ten by under 100."}, "notes": ["BoltzTraP2 interpolated the bands from 166 k-points that symmetry leaves distinct, and misses further points near the edges by about 2 meV.", "The undoped values hang on the gap, and the coefficient above all on the assumption that electrons and holes have the same relaxation time.", "Each mass is that of one parabolic band with as many electrons and the same conductivity or Seebeck coefficient. Those are of the electrons alone, and count the undoped crystal's own among them.", "The values without an axis are for grains of all orientations side by side.", "While one sign of carrier conducts, the coefficient depends on how the relaxation time changes with energy, and not on its length. The second set of values has scattering in proportion to the density of states, which in doped crystals missed measurements by more, nearly always falling short, and sometimes had the wrong sign.", "Doping only moves the Fermi level in the static crystal's bands, which is crude at 10²¹ per cm³. Phonon drag and polarons are left out, and whether the crystal can be so doped or so heated isn't calculated."], "caution": "Some of these results are doubtful; see the notes after them.", "values": {"net_doping_per_cm3": [1e+18, 1e+19, 1e+20, 1e+21], "seebeck_coefficient_microvolt_per_K": {"300 K": [-96, -53, -90, null], "600 K": [-79, -137, -142, null], "900 K": [-84, -160, -181, null]}, "seebeck_coefficient_with_scattering_by_density_of_states_microvolt_per_K": {"300 K": [-22, 0, 67, null], "600 K": [-43, -2, 60, null], "900 K": [-45, -25, 39, null]}, "seebeck_coefficient_by_axis_microvolt_per_K": {"a": {"300 K": [-106, -62, -99, null], "600 K": [-81, -164, -154, null], "900 K": [-83, -180, -196, null]}, "c": {"300 K": [-90, -44, -78, null], "600 K": [-77, -113, -125, null], "900 K": [-85, -140, -161, null]}}, "conductivity_over_relaxation_time_1e18_per_ohm_m_s": {"300 K": [0.59, 2.7, 13, null], "600 K": [1.0, 2.4, 12, null], "900 K": [2.1, 2.6, 11, null]}, "conductivity_over_relaxation_time_by_axis_1e18_per_ohm_m_s": {"a": {"300 K": [0.32, 1.9, 11, null], "600 K": [0.64, 1.7, 11, null], "900 K": [1.6, 2.0, 9.9, null]}, "c": {"300 K": [1.1, 4.5, 16, null], "600 K": [1.8, 3.8, 15, null], "900 K": [3.0, 3.8, 14, null]}}, "undoped_seebeck_coefficient_microvolt_per_K": {"300 K": -45, "600 K": -48, "900 K": -72}, "undoped_seebeck_coefficient_with_scattering_by_density_of_states_microvolt_per_K": {"300 K": -74, "600 K": -51, "900 K": -47}, "undoped_seebeck_coefficient_by_axis_microvolt_per_K": {"a": {"300 K": -62, "600 K": -39, "900 K": -68}, "c": {"300 K": -36, "600 K": -55, "900 K": -76}}, "undoped_conductivity_over_relaxation_time_1e18_per_ohm_m_s": {"300 K": 0.27, "600 K": 0.93, "900 K": 2.0}, "undoped_conductivity_over_relaxation_time_by_axis_1e18_per_ohm_m_s": {"a": {"300 K": 0.14, "600 K": 0.59, "900 K": 1.5}, "c": {"300 K": 0.53, "600 K": 1.6, "900 K": 3.0}}, "undoped_carriers_of_each_sign_per_cm3": {"300 K": 2.9e+17, "600 K": 2e+18, "900 K": 7.4e+18}, "fermi_level_above_the_conduction_band_bottom_eV": {"300 K": [0.08, 0.25, 0.41, null], "600 K": [0.09, 0.2, 0.38, null], "900 K": [0.09, 0.14, 0.34, null]}, "conductivity_mass_in_electron_masses": {"300 K": [0.05, 0.1, 0.22, null], "600 K": [0.082, 0.12, 0.23, null], "900 K": [0.15, 0.17, 0.25, null]}, "seebeck_mass_in_electron_masses": {"300 K": [0.039, 0.082, 0.68, null], "600 K": [0.07, 0.13, 0.61, null], "900 K": [0.2, 0.25, 0.6, null]}, "highest_power_factor_over_relaxation_time_1e10_W_per_m_K2_s": {"300 K": 11, "600 K": 30, "900 K": 49}, "doping_at_that_power_factor_per_cm3": {"300 K": 2e+20, "600 K": 2e+20, "900 K": 3e+20}, "seebeck_coefficient_at_that_power_factor_microvolt_per_K": {"300 K": -79, "600 K": -109, "900 K": -130}, "with_a_coefficient_of_at_least_100_microvolt_per_K": {"highest_power_factor_over_relaxation_time_1e10_W_per_m_K2_s": {"300 K": 0.49}, "doping_at_that_power_factor_per_cm3": {"300 K": 7e+17}, "seebeck_coefficient_at_that_power_factor_microvolt_per_K": {"300 K": -100}}}, "structure": {"cell": {"a": 4.45, "c": 37.613}, "sites": [["In", "6c", 0, 0, 0.2454], ["Sn", "6c", 0, 0, 0.3197], ["Te", "6c", 0, 0, 0.1224]], "relaxed_in": "r²SCAN+rVV10", "starting_structure": "a calculated one, made by putting other elements into a structure from the Materials Project or the Crystallography Open Database and relaxing it with the learned potential PET-OMat"}, "ground_state": {"method": "r²SCAN+rVV10", "program": "dft", "energy_above_hull_meV_per_atom": 16, "magnetic_order": "none"}, "notes_on_the_results": {"notes": ["The undoped crystal's own electrons and holes change the coefficient by 10 μV/K or more up to 10¹⁸ per cm³ at 300 K, up to 10¹⁸ at 600 K and up to 10¹⁹ at 900 K, and the second set's often at heavier doping and lower temperature too. Those values hang on the gap, and on giving electrons and holes the same relaxation time. r²SCAN usually makes a gap too narrow. HSE06 gives these bands a gap of 0.20 eV.", "The bands have a gap of 0.03 eV, against a gap of 0.11 eV without spin–orbit coupling. A narrow gap or an overlap can change much with the method, and these results with it.", "Within 0.3 eV of their bottom, the conduction bands have minima at the zone-boundary point k = (0, 0, 1.5) (one valley). Here k is in the reciprocal axes of the conventional cell. Valleys with a barrier of under 15 meV between them count as one.", "A null Seebeck coefficient at one doping is where the Fermi level would lie over 0.5 eV beyond the gap, which wasn't calculated.", "The highest power factor is sought among the dopings of 10¹⁷ to 10²¹ per cm³ that give the coefficient the carriers' own sign, and leave the Fermi level within 0.5 eV of the gap. At 300 K its coefficient is under 100 μV/K in size, so the carriers' own conduction of heat would leave a poor thermoelectric.", "The remaining notes are on the crystal's structure and ground state.", "In r²SCAN+rVV10, a gap as narrow as this crystal's is often half the real one, or less."]}, "run_times": {"this_property": ["r²SCAN single point, 2 runs (6 atoms): 6 s (50 k-points) and 8 s (196 k-points) on 4 vCPUs (AMD EPYC).", "r²SCAN single point with band energies, 3 runs (6 atoms, 98 k-points): from 6 s (bands at 14 k-points) to 9 s (bands at 88 k-points) on 4 vCPUs (AMD EPYC), summing to 21 s.", "r²SCAN+SOC single point with band energies, 4 runs (6 atoms, 100 k-points): from 11 s (bands at 33 k-points) to 26 s (bands at 104 k-points) on 16 vCPUs (Intel Xeon), summing to 76 s.", "BoltzTraP2, band interpolation and Boltzmann transport (6 atoms, 5 bands, 166 irreducible k-points): 6 s on 4 vCPUs (Intel Xeon).", "BoltzTraP2, band interpolation and search for valleys (6 atoms, 5 bands, 166 irreducible k-points): 7 s on 4 vCPUs (Intel Xeon).", "Together these used 23 vCPU-minutes."]}}